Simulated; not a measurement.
{"formula": "Na2Hf(PO4)2", "space_group": "P-3", "property": "Bader charges", "method": {"name": "r²SCAN, with Bader's analysis of the density", "program": "our DFT code", "known_error": "In our tests on over 100 crystals, our DFT code's and VASP's mean charges of an element differed by 0.01 e in the median, and by about 0.3 e at most, in perchlorates, where our DFT code's match a calculation with all the electrons."}, "notes": ["Sites are numbered by element in the order of the structure's list, and are given only where an element's atoms differ by 0.05 e or more.", "A Bader charge is not an oxidation state: in a salt it's usually smaller, and in an alloy it also counts how the atoms share the space.", "Our own script averages the atoms' charges, and gives any maximum of the density on a bond between two like atoms of a non-metal or metalloid to those atoms.", "The values leave out spin–orbit coupling.", "The remaining notes are on the crystal's structure and ground state.", "The gap in r²SCAN is typically 20 to 30% too narrow, by our tests."], "values": {"mean_charges_e": {"Na": 0.91, "Hf": 2.84, "P": 3.88, "O": -1.55}, "charges_of_unlike_sites_e": {"O1": -1.6, "O2": -1.54}, "mean_basin_volumes_Å3": {"Na": 9.5, "Hf": 9.9, "P": 2.8, "O": 16.8}}, "structure": {"cell": {"a": 4.985, "c": 8.376}, "sites": [["Na", "2d", "1/3", "2/3", 0.3464], ["Hf", "1a", 0, 0, 0], ["P", "2d", "1/3", "2/3", 0.7888], ["O", "2d", "1/3", "2/3", 0.61], ["O", "6g", 0.059, 0.3608, 0.8537]], "relaxed_in": "r²SCAN", "starting_structure": "a calculated one, made by putting other elements into a structure from the Materials Project or the Crystallography Open Database and relaxing it with the learned potential PET-OMat"}, "ground_state": {"method": "r²SCAN", "program": "our DFT code", "energy_above_hull_meV_per_atom": 12, "magnetic_order": "none"}, "notes_on_the_results": {"notes": ["The basins leave out 6% of the cell, where the density is under 0.001 electrons per bohr³."]}, "run_times": {"this_property": ["Our DFT code, r²SCAN single point with Bader charges (13 atoms, 243 k-points): 13 s on 4 vCPUs (AMD EPYC)."]}}